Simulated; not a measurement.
{"title": "Zn(C₂H₅)₂(g) → ZnC₂H₅* + C₂H₅*, at two bonded surface atoms (bare Al and bare Sb) on AlSb(110)", "sort": "dissociative adsorption", "process": "epitaxy on AlSb from the vapour, or its doping, pretreatment or contamination", "equation": "Zn(C₂H₅)₂(g) → ZnC₂H₅* + C₂H₅*", "surface": "AlSb(110): unreconstructed, and the face of cleavage rather than the usual one of growth. It is clean. The site is two bonded surface atoms (Al and Sb), which are bare. In the equation, * marks a group on the surface.", "molecules": ["diethylzinc"], "series": [{"series": "dissociative adsorption, as the crystal changes (reaction: Zn(C₂H₅)₂(g) → ZnC₂H₅* + C₂H₅*; face: (110); cover of the other sites: none; site: two bonded surface atoms)", "what_changes": "the crystal", "here": "AlSb, at two bonded surface atoms (bare Al and bare Sb)"}, {"series": "dissociative adsorption, as the reaction changes (crystal: AlSb; face: (110); cover of the other sites: none; at two bonded surface atoms (bare Al and bare Sb))", "what_changes": "the reaction", "here": "Zn(C₂H₅)₂(g) → ZnC₂H₅* + C₂H₅*"}], "method": {"slab": "The slab has 5 atomic layers, and was built at the bulk's r²SCAN+rVV10 lattice constants. Its lowest layer is held, as is the underside's ending of H. The top's reconstruction and cover were chosen, and weren't tested against others. For this record DFT relaxed all but the 24 held atoms of the slab's 72 (Al₃₀Sb₃₀H₁₂), in a periodic cell of 13.06 by 12.32 Å at 90° (1.61 nm²) that is 27.5 Å high.", "dft": "Plane-wave PAW DFT in our DFT code, with a cutoff of 510 eV (around which the plane waves fade out), a 2×2 mesh of k-points shifted from Γ by 0.5 and 0.5 of a step, Gaussian smearing of 0.02 eV and a dipole correction. Each gas is one molecule in a box, at the same cutoff. Structures were converged on r²SCAN+rVV10's own forces, to 0.03 eV/Å unless a doubt says otherwise, by our optimiser, in which a learned potential only chooses the next point. Each energy is then a single point with a search for lower electronic states, magnetic ones included. The values in HSE06-D3(BJ), rev-vdW-DF2, RPBE and ωB97M-V are such single points on r²SCAN+rVV10's structures, and not those methods' own minima or saddles. RPBE has no dispersion term, so can put a state that dispersion binds, as it does a large adsorbed molecule, far too high.", "search": "Paths were searched with the potential PET-MAD (PET-MAD-S 1.6, learned from r²SCAN without spin), with D3(BJ) added. From 2 choices of reacting atoms it relaxed 126 poses with the bonds half made, tried to climb from 20 of them to saddles, and drove the bonds from 26 other starts, and found 15 paths, repeats included. The choices were of these sorts: ZnC₂H₅ goes to the Al atom and C₂H₅ to the Sb atom; ZnC₂H₅ goes to the Sb atom and C₂H₅ to the Al atom. One of the lowest paths was then tried in DFT. A lower path, or another reaction altogether, may exist. Any barrier between the gas and the path's start wasn't searched for in DFT.", "warnings": "The optimiser's points go through the program's interface for dynamics, which can warn of a trajectory's energy whenever the search jumps to an unrelated structure. A real change of electronic state at a given structure shows against its single point, and is then listed as a doubt."}, "known_errors": ["This sort of step missed our check against measurements. Against 3 measured activation energies of hydrides' and HCl's sticking on Si(001) and Ge(001), with zero-point terms added and the lowest of our mechanisms for each, r²SCAN+rVV10 was off by 0.33 eV on average (98% of their mean size), and too low in each. On the same structures the error was 0.26 eV (77%) in HSE06-D3(BJ), 0.21 eV (62%) in rev-vdW-DF2, 0.19 eV (57%) in RPBE. An apparent activation energy of sticking is only a rough measure of the saddle's energy from the gas.", "In 94 random steps of this kind, a second search with two to four times the tries found a path more than 0.1 eV lower, or one with no barrier, in 6, where barriers averaged 1.0 eV. Six slower ones hadn't ended, and neither search can find a mechanism that wasn't among its routes.", "On our structures, mostly of non-metals, VASP's single points repeated 133 of r²SCAN+rVV10's barriers to 0.008 eV on average (1% of their mean size), and 159 reaction energies to 0.012 eV (1%). A finer k-mesh moved such values by under 0.01 eV on average (under 1%), and by 0.17 eV at most.", "Energies are electronic ones, extrapolated to no smearing, with no zero-point, thermal or entropy terms and no spin–orbit coupling. They hold for this slab and coverage, and the slab's size wasn't varied for this case."], "reacting_bonds": {"site_and_mechanism": "ZnC₂H₅ goes to the Sb atom and C₂H₅ to the Al atom", "bonds_to_form": ["Zn73–Sb4", "C74–Al8"], "bonds_to_break": ["Zn73–C74"]}, "outcome": "No barrier was found along this path. DFT followed it downhill to the reacted state. It starts 0.38 eV below the reactants apart, with the gas's nearest atom 3.2 Å from one of the surface's. That took a rough scan of the bonds' lengths out of a shallow minimum, which rose by no more than 0.04 eV. The gas can also stay whole, as the adsorbed complex, and the barrier from that is unknown.", "values": [{"quantity": "barrier from the path's start to its end", "definition": "No saddle was found, in r²SCAN+rVV10. The other methods didn't test that.", "eV": {"r²SCAN+rVV10": 0.0}}, {"quantity": "adsorption energy", "definition": "The energy of the adsorbed complex less that of the reactants apart. It's negative where the gas binds, before it reacts. Only places near the reacting sites were searched.", "eV": {"r²SCAN+rVV10": -1.31, "HSE06-D3(BJ)": -1.47, "rev-vdW-DF2": -0.98, "RPBE": 0.07, "ωB97M-V": -1.29}, "agreement": "The slab's 4 methods with dispersion agree on the sign, and span 0.49 eV, or 37% of r²SCAN+rVV10's value. RPBE, without dispersion, has the opposite sign to r²SCAN+rVV10."}, {"quantity": "reaction energy", "definition": "The energy of the path's end less that of the reactants apart. It's negative where the step releases energy. The product is the minimum in which this path ends, and may not be the lowest.", "eV": {"r²SCAN+rVV10": -1.62, "HSE06-D3(BJ)": -1.91, "rev-vdW-DF2": -1.45, "RPBE": -0.6, "ωB97M-V": -1.77}, "agreement": "The slab's 4 methods with dispersion agree on the sign, and span 0.46 eV, or 28% of r²SCAN+rVV10's value. RPBE, without dispersion, has the same sign as r²SCAN+rVV10."}, {"quantity": "reaction energy to the lowest product found", "definition": "The same equation's energy, to the lowest product of a separate search over sites and conformers, which a learned potential proposed and DFT relaxed. No path to that product was calculated. This case's series take this value. Its route or site, before it relaxed: ZnC₂H₅ goes to the Sb atom and C₂H₅ to the Al atom. In it Sb4 is bonded to Zn73, Al7, Al16 and Al8; Al8 is bonded to C74, Sb5, Sb20 and Sb4; Zn73 is bonded to C81 and Sb4; C74 is bonded to H80, H79, C75 and Al8.", "eV": {"r²SCAN+rVV10": -1.68, "HSE06-D3(BJ)": -1.95, "rev-vdW-DF2": -1.47, "RPBE": -0.62, "ωB97M-V": -1.82}, "agreement": "The slab's 4 methods with dispersion agree on the sign, and span 0.48 eV, or 29% of r²SCAN+rVV10's value. RPBE, without dispersion, has the same sign as r²SCAN+rVV10."}], "states": {"about": "All of these are r²SCAN+rVV10's, unless a key names another method. An atom's number is its place in the cell, and a bonded neighbour is any atom within about 1.3 times the sum of the covalent radii, which at a saddle can be a mere contact. Energies count from the surface before the step, with any arriving gas far away. A slab's gap and edges are those of the whole thin slab at its k-points, surface states and underside included, so they aren't the material's own. Those points omit Γ, so they can overstate even the slab's gap, and serve only to compare states. Where a molecule has no bound empty level, its LUMO is a state of its box. The dipole is the whole cell's, and is positive where its positive end is on top.", "in_order": [{"state": "the surface before the step", "is": "a minimum", "bonded_neighbours_Å": {"Sb4": "Al7 2.64, Al8 2.64, Al16 2.68", "Al8": "Sb20 2.63, Sb5 2.64, Sb4 2.64"}, "bader_charges_e": {"Sb4": -1.59, "Al8": 1.65}, "gap_eV": {"r²SCAN+rVV10": 1.44, "HSE06-D3(BJ)": 1.76}, "band_edges_from_the_vacuum_eV": {"r²SCAN+rVV10": {"highest_filled": -5.35, "lowest_empty": -3.91}, "HSE06-D3(BJ)": {"highest_filled": -5.51, "lowest_empty": -3.74}}, "dipole_e_Å": 0.14}, {"state": "the arriving gas", "is": "a molecule of ZnC₄H₁₀", "lengths_Å": {"Zn73–C74": 1.93}, "bonded_neighbours_Å": {"Zn73": "C81 1.93, C74 1.93", "C74": "H80 1.10, H79 1.10, C75 1.53, Zn73 1.93"}, "bader_charges_e": {"Zn73": 0.78, "C74": -0.31}, "homo_lumo_gap_eV": {"r²SCAN+rVV10": 5.11, "HSE06-D3(BJ)": 5.47}}, {"state": "the adsorbed complex", "is": "a minimum off the path, the lowest that was found with the gas whole, which may lie at another site", "energy_eV": -1.31, "lengths_Å": {"Zn73–C74": 1.97, "C81–Al7": 2.14, "Zn73–Al7": 2.6}, "bonded_neighbours_Å": {"Al7": "C81 2.14, Zn73 2.60, Sb19 2.67, Sb6 2.68, Sb4 2.78", "Zn73": "C74 1.97, C81 2.18, Al7 2.60, Sb4 2.75", "C74": "H80 1.09, H79 1.10, C75 1.53, Zn73 1.97", "C81": "H86 1.10, H87 1.10, C82 1.53, Al7 2.14, Zn73 2.18"}, "bader_charges_e": {"Al7": 1.89, "Zn73": 0.65, "C74": -0.31, "C81": -0.72, "sum over the atoms from the gas": -0.35}, "gap_eV": {"r²SCAN+rVV10": 1.51, "HSE06-D3(BJ)": 1.84}, "dipole_e_Å": 0.42, "other_bonds_since_the_reactants": "Al7–Zn73 and Al7–C81 formed"}, {"state": "the path's start", "is": "no minimum, but the point from which DFT's free relaxation began, as the potential's search placed it", "energy_eV": -0.38, "lengths_Å": {"Zn73–Sb4": 4.06, "C74–Al8": 3.71, "Zn73–C74": 1.94}}, {"state": "the path's end", "is": "a minimum", "energy_eV": -1.62, "lengths_Å": {"Zn73–Sb4": 2.52, "C74–Al8": 1.97, "Zn73–C74": 4.81}, "bonded_neighbours_Å": {"Sb4": "Zn73 2.52, Al7 2.64, Al16 2.67, Al8 2.75", "Al8": "C74 1.97, Sb20 2.68, Sb5 2.69, Sb4 2.75", "Zn73": "C81 1.94, Sb4 2.52", "C74": "H80 1.10, H79 1.10, C75 1.53, Al8 1.97"}, "bader_charges_e": {"Sb4": -1.45, "Al8": 2.0, "Zn73": 0.57, "C74": -0.68, "sum over the atoms from the gas": -0.53}, "gap_eV": {"r²SCAN+rVV10": 1.48, "HSE06-D3(BJ)": 1.81}, "dipole_e_Å": 0.38}]}, "structures": {"about": "Positions in Å of the reacting groups and the atoms that hold them, with the vacuum along +z. The slab is periodic in its plane, so two bonded atoms may be printed a cell apart. The minima and saddles are r²SCAN+rVV10's.", "the path's start": "Sb4 2.18 4.35 16.40; Sb5 6.53 4.35 16.38; Al7 0.00 5.62 15.61; Al8 4.36 5.66 15.65; Al16 2.18 3.05 14.04; Sb20 4.35 7.66 13.94; Zn73 3.88 5.73 19.82; C74 4.20 7.41 18.91; C75 4.34 8.57 19.91; H76 4.54 9.53 19.41; H77 3.42 8.71 20.50; H78 5.15 8.40 20.62; H79 5.11 7.34 18.31; H80 3.38 7.62 18.21; C81 3.61 4.16 20.91; C82 4.90 3.61 21.54; H83 4.71 2.74 22.17; H84 5.62 3.30 20.78; H85 5.40 4.35 22.16; H86 2.90 4.42 21.70; H87 3.12 3.38 20.31", "the path's end": "Sb4 2.21 4.63 15.99; Sb5 6.50 4.29 16.39; Al7 -0.18 5.66 15.58; Al8 4.53 6.11 16.19; Al16 2.19 3.00 13.87; Sb20 4.38 7.59 13.97; Zn73 2.28 2.78 17.68; C74 4.35 7.11 17.88; C75 4.17 6.23 19.12; H76 4.10 6.81 20.04; H77 3.25 5.63 19.05; H78 5.00 5.53 19.24; H79 5.24 7.73 17.99; H80 3.51 7.81 17.79; C81 2.65 1.36 18.95; C82 4.13 0.97 18.93; H83 4.33 0.13 19.61; H84 4.46 0.65 17.93; H85 4.78 1.80 19.21; H86 2.36 1.71 19.94; H87 2.01 0.50 18.71"}, "run_times": ["relaxations with the learned potential PET-MAD and D3(BJ) (72 atoms): 22 s on 8 vCPUs (AMD EPYC).", "search for the step's paths with the learned potential PET-MAD and D3(BJ) (87 atoms): 3,417 s on 16 vCPUs (Intel Xeon).", "r²SCAN+rVV10 relaxation in our DFT code, with the learned potential PET-MAD choosing the steps, 7 runs (72 to 87 atoms): 45 to 1,351 s each on 16 vCPUs (AMD EPYC, Intel Xeon).", "r²SCAN+rVV10 single point in our DFT code, with a search for lower electronic states, 9 runs (72 to 87 atoms): 102 to 622 s each on 16 vCPUs (AMD EPYC, AMD EPYC 9755, Intel Xeon).", "r²SCAN+rVV10 relaxation of a molecule in our DFT code, with the learned potential PET-MAD choosing the steps (15 atoms): 31 s on 8 vCPUs (AMD EPYC).", "r²SCAN+rVV10 single point of a molecule in our DFT code, with a search for lower electronic states (15 atoms): 25 s on 8 vCPUs (AMD EPYC).", "r²SCAN+rVV10 search for saddles and their ends in our DFT code, with the learned potential PET-MAD choosing the steps (87 atoms): 1,758 s on 16 vCPUs (Intel Xeon).", "search for the lowest product with the learned potential PET-MAD and D3(BJ) (87 atoms): 392 s on 16 vCPUs (AMD EPYC).", "rev-vdW-DF2 single point in our DFT code, with a search for lower electronic states, 2 runs (72 to 87 atoms): 94 to 171 s each on 16 vCPUs (AMD EPYC, Intel Xeon).", "RPBE single point in our DFT code, with a search for lower electronic states, 2 runs (72 to 87 atoms): 58 to 68 s each on 16 vCPUs (AMD EPYC, Intel Xeon).", "HSE06-D3(BJ) single point in our DFT code, with a search for lower electronic states, 2 runs (72 to 87 atoms): 21 to 23 s each on one H100.", "ωB97M-V single point in our DFT code, with a search for lower electronic states, 2 runs (72 to 87 atoms): 64 to 71 s each on one H100.", "rev-vdW-DF2 single point of a molecule in our DFT code, with a search for lower electronic states (15 atoms): 20 s on 8 vCPUs (AMD EPYC).", "RPBE single point of a molecule in our DFT code, with a search for lower electronic states (15 atoms): 10 s on 8 vCPUs (AMD EPYC).", "HSE06-D3(BJ) single point of a molecule in our DFT code, with a search for lower electronic states (15 atoms): 30 s on 8 vCPUs (AMD EPYC).", "ωB97M-V single point of a molecule in our DFT code, with a search for lower electronic states (15 atoms): 63 s on 8 vCPUs (AMD EPYC).", "rev-vdW-DF2 single points on 2 structures in our DFT code, with a search for lower electronic states (87 atoms): 345 s on 16 vCPUs (Intel Xeon).", "RPBE single points on 2 structures in our DFT code, with a search for lower electronic states (87 atoms): 199 s on 16 vCPUs (Intel Xeon).", "HSE06-D3(BJ) single points on 2 structures in our DFT code, with a search for lower electronic states (87 atoms): 70 s on one H100.", "ωB97M-V single points on 2 structures in our DFT code, with a search for lower electronic states (87 atoms): 144 s on one H100.", "r²SCAN+rVV10 force constants by finite differences in our DFT code, 3 runs (72 to 87 atoms): 1,170 to 1,725 s each on 16 vCPUs (AMD EPYC, Intel Xeon).", "r²SCAN+rVV10 force constants by finite differences in our DFT code (15 atoms): 206 s on 8 vCPUs (AMD EPYC)."]}